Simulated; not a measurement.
{"formula": "Sr2InRhO6", "space_group": "Fm-3m", "property": "plasma frequency and Fermi velocity", "method": {"name": "r²SCAN", "program": "The DFT code and BoltzTraP2 26.3.1", "known_error": "In our tests on 28 metals, its plasma frequencies missed the measured ones by 13% in the median and were mostly too high, most of all in the magnets Fe and FeSn, at 1.7 and 2.6 times the measured."}, "notes": ["BoltzTraP2 interpolated the bands from 364 irreducible k-points. The sums over the Fermi surface are at 300 K, without spin–orbit coupling. The plasma frequency is Drude's, unscreened. All electrons are taken to have one mean free path λ, which isn't calculated. Correlations that make electrons heavier are left out.", "These are the figures of the magnetic order that is given, and can change much with that order.", "The remaining notes are on the crystal's structure and ground state.", "Without a U, r²SCAN can turn an insulating oxide or halide with moments into a metal.", "r²SCAN can give a metal moments that are too large, or that the real one lacks, and can choose the wrong order."], "caution": "The crystal's structure or ground state is in some doubt; see the notes after the results.", "structure": {"cell": {"a": 8.062}, "sites": [["Sr", "8c", 0.25, 0.25, 0.25], ["In", "4a", 0, 0, 0], ["Rh", "4b", 0.5, 0.5, 0.5], ["O", "24e", 0.2598, 0, 0]], "relaxed_in": "r²SCAN", "starting_structure": "a calculated one from the Alexandria database"}, "values": {"plasma_frequency_eV": 1.43, "rms_fermi_velocity_1e5_m_per_s": 1.66, "resistivity_times_mean_free_path_1e-16_ohm_m2": 44.7, "spin_polarisation_of_current_percent": -100}, "ground_state": {"method": "r²SCAN", "program": "dft", "energy_above_hull_meV_per_atom": 37, "magnetic_order": "ferromagnetic"}, "notes_on_the_results": {"notes": ["The mean plasma frequency is 0.00 eV for the majority spin and 1.43 eV for the minority spin, which add in squares. In these sums the two spins have 0.00 and 0.37 states per eV and atom. With one relaxation time, the current's spin polarisation is 100%, in favour of the minority spin.", "The remaining notes are on the crystal's structure and ground state.", "The Rh ions lie on a symmetry axis and, by a rough count from the net moment, may have their d level partly filled. Uniform strains that split it led to no clearly lower state, but no run started from a Jahn–Teller distortion that alternates from ion to ion. So r²SCAN could have missed a gap that needs such a distortion, or an order of the orbitals or charges.", "The ground state leaves out spin–orbit coupling, which is strong on Rh, and can change or remove the moments, and with them the order and any gap."]}, "run_times": {"this_property": ["r²SCAN single point with band energies, 7 runs (10 atoms, 1,024 k-points, spin-polarised): from 10 s (bands at 320 k-points) to 19 s (bands at 364 k-points) on 16 vCPUs, summing to 1.7 min.", "BoltzTraP2, band interpolation and Boltzmann transport, 4 runs (10 atoms, 5 bands): from 3 s (29 irreducible k-points) to 6 s (364 irreducible k-points) on 4 vCPUs (AMD EPYC), summing to 16 s.", "Together these used 28 vCPU-minutes."]}}